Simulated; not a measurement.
{"formula": "CsNbBr6", "space_group": "C2/c", "property": "Bader charges", "method": {"name": "r²SCAN+rVV10, with Bader's analysis of the density", "program": "our DFT code", "known_error": "In our tests on over 100 crystals, our DFT code's and VASP's mean charges of an element differed by 0.01 e in the median, and by about 0.3 e at most, in perchlorates, where our DFT code's match a calculation with all the electrons."}, "notes": ["A Bader charge is not an oxidation state: in a salt it's usually smaller, and in an alloy it also counts how the atoms share the space.", "Our own script averages the atoms' charges, and gives any maximum of the density on a bond between two like atoms of a non-metal or metalloid to those atoms.", "The remaining notes are on the crystal's structure and ground state.", "The gap of a halide in r²SCAN+rVV10 is typically 25 to 35% too narrow, by our tests."], "structure": {"cell": {"a": 12.639, "b": 6.553, "c": 12.782, "beta": 101.41}, "sites": [["Cs", "4e", 0, 0.0955, 0.25], ["Nb", "4c", 0.25, 0.25, 0], ["Br", "8f", 0.0762, 0.4002, 0.8956], ["Br", "8f", 0.1486, 0.0655, 0.5365], ["Br", "8f", 0.2136, 0.4148, 0.1684]], "relaxed_in": "r²SCAN+rVV10", "starting_structure": "a calculated one from the Alexandria database"}, "values": {"mean_charges_e": {"Cs": 0.86, "Nb": 2.18, "Br": -0.51}, "mean_basin_volumes_Å3": {"Cs": 36.8, "Nb": 12.1, "Br": 35.1}}, "ground_state": {"method": "r²SCAN+rVV10", "program": "our DFT code", "energy_above_hull_meV_per_atom": 0, "magnetic_order": "none"}, "run_times": {"this_property": ["Our DFT code, r²SCAN+rVV10 single point with Bader charges (16 atoms, 72 k-points): 20 s on 16 vCPUs (Intel Xeon)."]}}